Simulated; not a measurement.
{"property": "XPS core-level shifts at a defect", "host": "α-Al₂O₃", "formula": "Al2O3", "space_group": "R-3c", "defect": "C on a site of Al next to a vacancy of O", "symbol": "C_Al–v_O(+3)", "charge": 3, "series": ["Core-level shifts of C in α-Al₂O₃", "Core-level shifts of the host's atoms around a guest on a site of Al next to a vacancy of O in α-Al₂O₃"], "method": "Every value is calculated by DFT, and not measured, in the plane-wave PAW program VASP 6.6.1. The cell has 190 sites, on a lattice from r²SCAN in our DFT code, with one mean-value k-point, a cutoff of 410 eV and the PAW files Al_GW, C and O. The start is the lowest state of this charge in an earlier search of many sites, shapes and spins, in r²SCAN and HSE06. Its relaxation is in the meta-GGA r²SCAN, as a closed shell. That state's bonds, charges and core levels are used to choose at most three atoms, within 5.5 Å of the defect. On that structure, r²SCAN, the screened hybrid HSE06 and the GGA PBEsol give each one's binding energy as the difference of two total energies (ΔSCF), without and with a whole core hole. Its electron leaves the cell, the valence electrons relax, and the atoms and the other core electrons are held. The hole has no spin, and there is no spin–orbit coupling. Such an energy holds a constant of the PAW file, so only its shift is given, from a reference in the same supercell. Our own code aligns each cell with the perfect one by its far atoms' core levels, and takes out the potential of a charged defect's images, as Kumagai and Oba's point charges (Phys. Rev. B 89, 195205) in the crystal's calculated static permittivity. Bader charges are from critic2, with the smooth valence density summed in the whole density's basins, so they can differ from all-electron ones. The warm-ups start from neutral atoms' density, which in a charged cell draws a harmless warning from VASP's mixer (BRMIX).", "definitions": "A positive shift is to a higher binding energy. It's that between two peaks of one sample, with one Fermi level, in the limit of few defects. A defect that moves the Fermi level also moves all the peaks together, which isn't counted. A charged defect's own potential is counted, with no screening by free carriers or by a nearby defect of the other sign. The initial-state part is from the Kohn–Sham core level in the ground state, and the screening part is the rest, which is negative where the electrons screen the hole better than at the reference. The final state is the one that an SCF with a closed shell reached, and there are no satellites, widths or intensities. Few atoms lie beside a dilute defect, so a shift doesn't show that its peak could be seen. A small v is a vacancy.", "lab_check": "This method missed its lab check, whose mark was a mean miss of 25%. On 36 shifts of a host's atom with one or two known bonds changed, r²SCAN's mean miss was 0.63 eV, or 56% of the measured shifts' mean size (59% in HSE06 and 52% in PBEsol). Of the 34 that were measured at 0.3 eV or more, it gave 33 the right sign and 1 almost no shift, but it gave the smaller shift of Si–H in silicon the wrong sign. All are lines of O, C, Si, Ge or As, so no metal's line was checked, and none was measured at a lone defect in a bulk crystal. They are of the same bond at a surface, at an interface or in a film, where its strain, screening and charge differ. Our shift was too large in 13 of the 14 where our defect was charged (mostly O–H), and too small in 15 of the 22 where it was neutral. On 6 shifts between two forms of a guest, mostly in heavily doped or implanted samples, r²SCAN's mean miss was 2.55 eV (89%), with every sign right. Most of that miss is from two shifts in SiO₂ between forms of opposite charge, which it made about 2.5 times too large.", "known_error": "In our tests in r²SCAN, a cell about twice as large moved 35 shifts at 16 charged defects by a mean 0.02 eV (1.5% of their mean size) and at most 0.08, and 12 shifts at 6 neutral ones by a mean 0.04 eV (6%) and at most 0.15, at a deep defect in silicon. A cutoff of 600 eV with harder PAW files for the light elements moved 20 shifts by a mean 0.01 eV (0.7%). Like atoms' core levels in the perfect cells differ by up to 0.04 eV, and mostly by under 0.01, so a shift of under 0.1 eV means little. Searching 61 defects again, with three times the random moves, found a lower state at 7 of their 183 stable charges (4%).", "notes": ["In our tests on a few gas molecules, the frozen core of this PAW file for Al put two Al 2p shifts a mean 0.15 eV (12%) off all-electron ΔSCF's in PySCF."], "lines": [{"line": "C 1s", "atom": "C2", "which": "the defect's own C", "neighbours_in_r²SCAN": "3 O at 1.29 to 1.30 Å", "Bader_charge_in_r²SCAN_e": 2.32, "against": "the line of C_Al(+1) in the same crystal", "note": "With the hole the lowest empty level lies only 0.03 eV in r²SCAN and 0.03 eV in PBEsol above the highest filled one, at this k-point. So some charge may have fallen towards that hole, or another final state may lie close by, and this shift is less sure. With the hole in the reference the lowest empty level lies only 0.16 eV in r²SCAN and 0.14 eV in PBEsol above the highest filled one, at this k-point. So some charge may have fallen towards that hole, or another final state may lie close by, and this shift is less sure.", "shift_eV": {"r²SCAN": 0.67, "HSE06": 0.66, "PBEsol": 0.67}, "agreement_between_methods": "The three methods agree on the sign. They span 0.01 eV, or 2% of their mean size.", "parts_in_r²SCAN_eV": {"initial_state": 0.5, "screening": 0.17}, "alignment_and_images_included_in_r²SCAN_eV": 0.58, "reference_sites_in_r²SCAN": [{"neighbours": "3 O at 1.30 Å", "Bader_charge_e": 2.31}]}, {"line": "O 1s", "atom": "O3", "which": "the O whose bonds the defect changes most, or one of several such, which is on or near a site of its own, 1.3 Å from the nearest part of the defect", "neighbours_in_r²SCAN": "1 C at 1.29 Å and 2 Al at 2.00 to 2.01 Å", "Bader_charge_in_r²SCAN_e": -1.36, "against": "the line of O in the perfect crystal", "shift_eV": {"r²SCAN": 3.53, "HSE06": 3.56, "PBEsol": 3.37}, "agreement_between_methods": "The three methods agree on the sign. They span 0.19 eV, or 5% of their mean size.", "parts_in_r²SCAN_eV": {"initial_state": 3.49, "screening": 0.04}, "alignment_and_images_included_in_r²SCAN_eV": 0.86, "reference_sites_in_r²SCAN": [{"neighbours": "4 Al at 1.86 to 1.97 Å", "Bader_charge_e": -1.67}]}, {"line": "Al 2p", "atom": "Al14", "which": "the Al whose bonds the defect changes most, or one of several such, which is on or near a site of its own, 2.1 Å from the nearest part of the defect", "neighbours_in_r²SCAN": "5 O at 1.75 to 1.97 Å", "Bader_charge_in_r²SCAN_e": 2.49, "against": "the line of Al in the perfect crystal", "shift_eV": {"r²SCAN": 1.62, "HSE06": 1.65, "PBEsol": 1.6}, "agreement_between_methods": "The three methods agree on the sign. They span 0.05 eV, or 3% of their mean size.", "parts_in_r²SCAN_eV": {"initial_state": 1.56, "screening": 0.06}, "alignment_and_images_included_in_r²SCAN_eV": 0.83, "reference_sites_in_r²SCAN": [{"neighbours": "6 O at 1.86 to 1.97 Å", "Bader_charge_e": 2.51}]}], "structure_in_r²SCAN": {"shape": "One Al lies between the sites, with 6 O at 1.81 to 2.03 Å. One C lies between the sites, with 3 O at 1.29 to 1.30 Å. A 6-fold site of Al is empty, 4.23 Å from the Al and 1.23 Å from the C. A 4-fold site of O is empty, 5.34 Å from the Al and 2.64 Å from the C. A 6-fold site of Al is empty, 1.58 Å from the Al and 1.42 Å from the C. Those two atoms are 3.01 Å apart.", "largest_force_eV_per_Å": 0.02, "triplet_above_the_closed_shell_at_this_structure_and_k_point_eV": 4.59, "nearest_and_most_shifted_atoms": {"columns": "atom, x, y and z (Å from the defect's middle), Bader charge (e), and initial-state shift (eV; Al 2p, C 1s and O 1s) from its own site in the perfect crystal, or for one of the defect's own atoms from its reference", "rows": ["Al1 0.146 0.301 2.779 +2.49 +1.33", "C2 0.137 0.286 -0.226 +2.32 +0.50", "O3 0.777 1.399 -0.153 -1.36 +3.49", "O4 -1.159 0.265 -0.209 -1.38 +3.56", "O5 0.784 -0.844 -0.226 -1.38 +3.72", "O6 -0.619 1.788 2.089 -1.67 +1.22", "O7 1.819 0.205 2.090 -1.67 +1.27", "O8 -0.756 -1.109 2.085 -1.67 +1.30", "O9 1.928 0.446 -2.349 -1.63 -0.70", "O10 -0.877 1.771 -2.353 -1.63 -0.64", "O11 -1.361 0.359 4.111 -1.69 +1.55", "O12 0.963 1.576 4.113 -1.69 +1.57", "O13 0.850 -1.054 4.116 -1.69 +1.59", "Al14 0.183 -2.589 -0.921 +2.49 +1.56", "Al15 -2.463 -1.028 -3.272 +2.48 +1.19", "Al16 0.209 -2.560 -3.747 +2.49 +1.16", "O17 1.485 -2.376 -2.261 -1.67 +1.51"]}, "references": {"C_Al(+1)": "One C lies 0.86 Å from a 6-fold site of Al, with 3 O at 1.30 Å."}, "primitive_cell_Å": ["-4.7596 0.0000 0.0000", "2.3798 -4.1219 0.0000", "-2.3798 1.3740 4.3321"], "supercell_matrix": [[-2, -3, -1], [0, 2, -1], [3, 0, -1]], "nearest_image_Å": 12.7}, "run_times": ["r²SCAN relaxation in VASP, with core levels and a triplet's single point, 2 runs (189 to 190 atoms): 586 to 694 s each on 16 vCPUs (AMD EPYC, Intel Xeon).", "r²SCAN relaxation of the perfect cell in VASP, with core levels and Bader charges (190 atoms): 284 s on 16 vCPUs (AMD EPYC).", "r²SCAN single point in VASP, and its Bader charges in critic2, 3 runs (189 to 190 atoms): 193 to 226 s each on 16 vCPUs (AMD EPYC).", "r²SCAN single points without a core hole and with each, in VASP, from a semilocal warm-up, 4 runs (189 to 190 atoms): 305 to 1,437 s each on 16 vCPUs (AMD EPYC).", "HSE06 single point without a core hole, in VASP, from a semilocal warm-up, 3 runs (189 to 190 atoms): 979 to 1,161 s each on 16 vCPUs (AMD EPYC).", "HSE06 single point with a core hole, in VASP, from a semilocal warm-up, 6 runs (189 to 190 atoms): 1,090 to 1,529 s each on 16 vCPUs (AMD EPYC, Intel Xeon).", "PBEsol single points without a core hole and with each, in VASP, from a semilocal warm-up, 4 runs (189 to 190 atoms): 150 to 831 s each on 16 vCPUs (AMD EPYC).", "PBEsol single point without a core hole, in VASP, from a semilocal warm-up (190 atoms): 63 s on 16 vCPUs (Intel Xeon)."]}